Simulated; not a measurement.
{"formula": "BaZnGaF7", "space_group": "P2_1/c", "property": "point defect", "of": {"defect": "F vacancy", "site": ["F", "4e", 0.0152, 0.5209, 0.7254]}, "method": {"name": "HSE06 supercell at one k-point, with the atoms held where r²SCAN left them after a search in PBEsol, and corrected for its size", "program": "VASP 6.6.1, with our DFT code for the band gap and the permittivities, and pydefect 0.10.1 for the correction", "known_error": "Seven anion vacancies' levels were 0.5 eV from measured ones on average."}, "notes": ["Only the nearest neighbours are listed, so longer bonds may be left out.", "The remaining notes are on the crystal's structure and ground state.", "The gap of a halide in r²SCAN is typically 25 to 35% too narrow, by our tests."], "caution": "Some of these results are doubtful; see the notes after them.", "values": {"host_band_gap_eV": 7.4, "stable_charges": [1, -1], "further_charges_may_be_stable": true, "transition_levels": [{"charges": "+1/-1", "above_valence_band_eV": 5.44, "below_conduction_band_eV": 1.97}]}, "structure": {"cell": {"a": 5.381, "b": 10.792, "c": 9.053, "beta": 94.91}, "sites": [["Ba", "4e", 0.2221, 0.1682, 0.0406], ["Zn", "4e", 0.1825, 0.5631, 0.1145], ["Ga", "4e", 0.31, 0.6204, 0.7388], ["F", "4e", 0.0152, 0.5209, 0.7254], ["F", "4e", 0.1106, 0.7329, 0.2096], ["F", "4e", 0.1509, 0.095, 0.5018], ["F", "4e", 0.2886, 0.5919, 0.5304], ["F", "4e", 0.3327, 0.6511, 0.9431], ["F", "4e", 0.4007, 0.2112, 0.7798], ["F", "4e", 0.4997, 0.5294, 0.2376]], "relaxed_in": "r²SCAN", "starting_structure": "a measured one from the Crystallography Open Database"}, "ground_state": {"method": "r²SCAN", "program": "our DFT code", "energy_above_hull_meV_per_atom": 0, "magnetic_order": "none"}, "notes_on_the_results": {"notes": ["Charges from +1 to −1 were calculated, in a supercell of 80 atoms whose images lie 10.1 Å apart. There, at one mean-value k-point, away from Γ, VASP relaxed ten defect structures with PBEsol, and then, with r²SCAN, the best at each charge that the defect held. A relaxation stops, often at its first step in the second functional, once it is predicted to gain under 4 meV more in the first or 8 meV in the second, and that gain is counted. One that runs out of steps may have up to 50 meV left. The size correction (after Kumagai and Oba) uses a static permittivity of 8.1 to 10.3 by axis. Of three sites it is on the one that is lowest at a charge of +1, by 0.01 and 0.28 eV in PBEsol. Its other charges were started only there, and on another site its levels may differ. Of the seven sites that F has, only three were calculated.", "VASP then ran HSE06 on three of the defect's structures and on the perfect cell, with the atoms held. Those are the states that were stable in r²SCAN or might become so, and the hybrid hasn't tested any other charge. The valence-band top is the perfect cell's highest level, moved by r²SCAN's step from its k-point to the true top, and the gap of 7.4 eV is HSE06's by our DFT code.", "As the Fermi level rises through the gap, the defect's charge seems to go from +1 to −1. (+1/−1) lies 5.44 eV above the valence-band top and 1.97 eV below the conduction-band bottom. It takes more than one electron at once (negative U), and there the charge 0 lies 0.50 eV higher.", "Counting from the valence-band top, the study from r²SCAN's energies, in the same gap, has (+1/−1) at 5.32 eV.", "At a charge of +1, one F atom nearby moves 1.6 Å, to lie between two empty sites, and then has 1 Ga at 1.83 Å and 2 Ba at 2.70 Å. At a charge of −1, its nearest Ga (at first 1.91 Å away) moves about 0.4 Å inwards, and its nearest Zn (at first 2.08 Å away) moves about 0.8 Å inwards.", "The study in r²SCAN has these doubts, which the hybrid hasn't tested. A separate search, for the crystal's doping limits, found this defect lower, with a formation energy at the valence-band top of 6.66 eV at a charge of −1, though perhaps on another site. So a stable charge or a level may be missing or wrong here.", "HSE06 often makes so wide a gap too narrow, by a few tenths of an eV or, in the widest, by over 2 eV, so levels may lie further from one edge or both than is given, and one just inside the true gap may be missed."]}, "run_times": {"this_property": ["Our DFT code, r²SCAN single point (40 atoms, 24 k-points): 7 s on 16 vCPUs (AMD EPYC 9R45).", "Our DFT code, HSE06 single point with band energies (40 atoms, 12 k-points, bands at 1 k-point): 6.2 min on 16 vCPUs (Intel Xeon).", "Our DFT code, r²SCAN single point with band energies (40 atoms, 40 k-points, bands at 4 k-points): 14 s on 16 vCPUs (AMD EPYC).", "Our DFT code, r²SCAN DFPT Γ-point phonons, permittivity and Born charges with their ground state (40 atoms, 24 k-points, further k-points of its own for the field's response): 2.0 min on 16 vCPUs (AMD EPYC).", "pydefect, finite-size charge corrections, 11 runs: 2 to 4 s each on 4 vCPUs (AMD EPYC), summing to 30 s.", "Its runs, timed or not, include those on the perfect crystal, and the semilocal search for the defect's structures."]}}